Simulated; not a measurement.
{"formula": "Cu3CoS4", "space_group": "I-42m", "property": "band gap", "method": {"name": "HSE06, without phonons or spin–orbit coupling", "program": "dft", "known_error": "In our tests HSE06 left no gap in two magnets that are measured to have one of about 1 eV or more."}, "notes": ["The calculation keeps the crystal's symmetry, so it could miss a gap that needs orbitals or charges to order, or atoms to pair.", "The remaining notes are on the crystal's structure and ground state.", "Without a U, r²SCAN can turn an insulating sulfide or selenide with moments into a metal, as r²SCAN did GaV₄S₈ in our tests, though most such metals had no gap in HSE06 either.", "r²SCAN can give a metal moments that are too large, or that the real one lacks, and can choose the wrong order."], "structure": {"cell": {"a": 5.16, "c": 10.301}, "sites": [["Cu", "2a", 0, 0, 0], ["Cu", "4d", 0, 0.5, 0.25], ["Co", "2b", 0, 0, 0.5], ["S", "8i", 0.2442, 0.2442, 0.3776]], "relaxed_in": "r²SCAN", "starting_structure": "a calculated one from the Alexandria database"}, "values": {"band_gap_eV": 0.0}, "ground_state": {"method": "r²SCAN", "program": "dft", "energy_above_hull_meV_per_atom": 37, "band_gap_eV": 0.0, "magnetic_order": "ferromagnetic"}, "notes_on_the_results": {"notes": ["It isn't counted as a half-metal in HSE06: the minority spin has a gap of 2.55 eV, but the Fermi level lies at or beyond its lower edge."]}, "run_times": {"this_property": ["HSE06 single point with band energies, 2 runs (8 atoms, 147 k-points, bands at 8 k-points, spin-polarised): 92 s to 2.3 min each on 16 vCPUs (AMD EPYC).", "PBEsol+U single point, 2 runs (8 atoms, 16 k-points, spin-polarised): 6 s each on 4 vCPUs (AMD EPYC).", "PBEsol+U search for the lowest filling of the orbitals (8 atoms, 16 k-points, spin-polarised, light settings): 26 s on 4 vCPUs (AMD EPYC).", "Together these used 64 vCPU-minutes."]}}